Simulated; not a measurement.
{"formula": "Mg2InGa2", "space_group": "P4/mbm", "property": "surface energy and work function", "of": {"face": "(1 1 0)", "termination": "half a plane of In, with Mg at 0.77 Å beneath it as cut"}, "method": {"name": "r²SCAN on a slab", "program": "dft"}, "notes": ["The cut leaves half of one plane on each side, and a face that ends in a whole plane can have very different values.", "The cut breaks 22.3 Mg–In (3.32 Å), 11.2 In–Ga (3.19 Å) and 11.2 Mg–Ga (2.78 Å) bonds per nm², for the two new faces together.", "The slab is bare and stoichiometric. A learned potential (PET-OMat) chose its cut and starting positions, from which r²SCAN relaxed it."], "caution": "Some of these results are doubtful; see the notes after them.", "values": {"surface_energy_J_per_m2": null, "work_function_eV": null}, "structure": {"cell": {"a": 7.964, "c": 3.18}, "sites": [["Mg", "4g", 0.1817, 0.6817, 0], ["In", "2b", 0, 0, 0.5], ["Ga", "4h", 0.3838, 0.8838, 0.5]], "relaxed_in": "r²SCAN", "starting_structure": "a calculated one from the Alexandria database", "slab": {"atoms": 30, "thickness_A": 16.9, "surface_cell": {"a": 3.18, "b": 11.26, "gamma": 90.0}}}, "ground_state": {"method": "r²SCAN", "program": "dft", "energy_above_hull_meV_per_atom": 66, "magnetic_order": "none"}, "notes_on_the_results": {"notes": ["More than 3.5 Å below the face, neighbouring atoms move 0.6 Å against each other as the slab relaxes, so it may no longer be a piece of this crystal. So its figures are unreliable, and none is given as a value."], "on_the_method": {"known_error": "None applies, since it gives no value."}}, "run_times": {"this_property": ["The learned potential PET-OMat, first guess at the structure, which DFT may not use (10 atoms): 8 s on 4 vCPUs (AMD EPYC).", "The learned potential PET-OMat, screening and relaxations of candidate slabs, 3 runs (at most 112 atoms): from 46 s (1 face) to 4.9 min (9 faces) on 16 vCPUs, summing to 7.4 min.", "r²SCAN relaxation in a fixed cell, 6 runs (cell with vacuum): from 22 s (20 atoms, 60 k-points, 4 steps) to 2.4 min (60 atoms, 24 k-points, 7 steps) on 16 vCPUs, summing to 7.7 min.", "r²SCAN single point, 11 runs: from 19 s (10 atoms, 1,020 k-points) to 2.3 min (40 atoms, 68 k-points, cell with vacuum) on 16 vCPUs, summing to 13 min.", "Together these used 7.6 vCPU-hours.", "These runs were for 6 cuts of its faces together."]}}